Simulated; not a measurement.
{"formula": "LaScIn", "space_group": "P4/nmm", "property": "a calculation that gave no result", "of": {"calculation": "magnetocrystalline anisotropy", "settings": {"functional": "r2SCAN", "self-consistent": false}}, "method": {"name": "magnetocrystalline anisotropy, for the crystal as relaxed in r²SCAN", "program": "dft"}, "notes": ["The remaining notes are on the crystal's structure and ground state.", "r²SCAN can give a metal moments that are too large, or that the real one lacks, and can choose the wrong order."], "structure": {"origin_choice": 2, "cell": {"a": 4.77, "c": 7.949}, "sites": [["La", "2c", 0.25, 0.25, 0.3452], ["Sc", "2a", 0.75, 0.25, 0], ["In", "2c", 0.25, 0.25, 0.7678]], "relaxed_in": "r²SCAN", "starting_structure": "a calculated one from the Alexandria database"}, "ground_state": {"method": "r²SCAN", "program": "dft", "energy_above_hull_meV_per_atom": 6, "magnetic_order": "ferromagnetic"}, "notes_on_the_results": {"notes": ["The anisotropy is not settled, since the spins' response to spin–orbit coupling could not be solved."]}, "run_times": {"this_calculation": ["r²SCAN single point with force-theorem magnetic anisotropy, stopped by an error (6 atoms, 216 k-points, spin-polarised): 22 s on 16 vCPUs (AMD EPYC)."]}}